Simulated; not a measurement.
{"formula": "C9H15NO7", "space_group": "Cc", "property": "electric field gradients and quadrupole couplings", "method": {"name": "r²SCAN+rVV10", "program": "dft", "known_error": "In our tests on 74 crystals, 83 quadrupole couplings of various elements lay typically 10% from the measured ones, and within 25% four times in five, though small ones can be far off."}, "notes": ["The gradients are for atoms at rest. Vzz is the tensor's principal value of largest size. A coupling is the size of eQVzz/h, for the isotope's tabulated quadrupole moment Q (Stone, IAEA, INDC(NDS)-0833, 2021). A site's number counts its element's sites in the structure's order.", "Our tests had no ²H, and no ¹⁴N in a molecule. Where water or a CH₃, NH₃ or NH₄ group turns, a measured coupling is an average, and can be far smaller.", "The remaining notes are on the crystal's structure and ground state.", "The gap in r²SCAN+rVV10 is typically 20 to 30% too narrow, by our tests."], "caution": "Some of these results are doubtful; see the notes after them.", "values": {"sites": {"C1": {"Vzz_1e21_V_per_m2": 4.1, "asymmetry": 0.73}, "C2": {"Vzz_1e21_V_per_m2": 4.17, "asymmetry": 0.66}, "C3": {"Vzz_1e21_V_per_m2": 0.6, "asymmetry": 0.89}, "C4": {"Vzz_1e21_V_per_m2": -0.96, "asymmetry": 0.84}, "C5": {"Vzz_1e21_V_per_m2": -0.72, "asymmetry": 0.74}, "C6": {"Vzz_1e21_V_per_m2": -0.64, "asymmetry": 0.36}, "C7": {"Vzz_1e21_V_per_m2": -0.74, "asymmetry": 0.59}, "C8": {"Vzz_1e21_V_per_m2": -0.99, "asymmetry": 0.91}, "C9": {"Vzz_1e21_V_per_m2": 4.18, "asymmetry": 0.41}, "H1": {"Vzz_1e21_V_per_m2": 2.34, "asymmetry": 0.09, "isotope": "2H", "quadrupole_coupling_size_MHz": 0.162, "highest_NQR_line_MHz": 0.125}, "H2": {"Vzz_1e21_V_per_m2": 2.69, "asymmetry": 0.02, "isotope": "2H", "quadrupole_coupling_size_MHz": 0.186, "highest_NQR_line_MHz": 0.141}, "H3": {"Vzz_1e21_V_per_m2": 2.66, "asymmetry": 0.03, "isotope": "2H", "quadrupole_coupling_size_MHz": 0.184, "highest_NQR_line_MHz": 0.139}, "H4": {"Vzz_1e21_V_per_m2": 2.72, "asymmetry": 0.05, "isotope": "2H", "quadrupole_coupling_size_MHz": 0.188, "highest_NQR_line_MHz": 0.143}, "H5": {"Vzz_1e21_V_per_m2": 2.68, "asymmetry": 0.04, "isotope": "2H", "quadrupole_coupling_size_MHz": 0.185, "highest_NQR_line_MHz": 0.141}, "H6": {"Vzz_1e21_V_per_m2": 2.79, "asymmetry": 0.03, "isotope": "2H", "quadrupole_coupling_size_MHz": 0.192, "highest_NQR_line_MHz": 0.146}, "H7": {"Vzz_1e21_V_per_m2": 2.15, "asymmetry": 0.08, "isotope": "2H", "quadrupole_coupling_size_MHz": 0.148, "highest_NQR_line_MHz": 0.114}, "H8": {"Vzz_1e21_V_per_m2": 1.84, "asymmetry": 0.18, "isotope": "2H", "quadrupole_coupling_size_MHz": 0.127, "highest_NQR_line_MHz": 0.101}, "H9": {"Vzz_1e21_V_per_m2": 1.03, "asymmetry": 0.18, "isotope": "2H", "quadrupole_coupling_size_MHz": 0.071, "highest_NQR_line_MHz": 0.057}, "H10": {"Vzz_1e21_V_per_m2": 2.57, "asymmetry": 0.31, "isotope": "2H", "quadrupole_coupling_size_MHz": 0.178, "highest_NQR_line_MHz": 0.147}, "H11": {"Vzz_1e21_V_per_m2": 2.65, "asymmetry": 0.01, "isotope": "2H", "quadrupole_coupling_size_MHz": 0.183, "highest_NQR_line_MHz": 0.138}, "H12": {"Vzz_1e21_V_per_m2": 2.72, "asymmetry": 0.03, "isotope": "2H", "quadrupole_coupling_size_MHz": 0.188, "highest_NQR_line_MHz": 0.142}, "H13": {"Vzz_1e21_V_per_m2": 2.71, "asymmetry": 0.03, "isotope": "2H", "quadrupole_coupling_size_MHz": 0.187, "highest_NQR_line_MHz": 0.142}, "H14": {"Vzz_1e21_V_per_m2": 2.81, "asymmetry": 0.07, "isotope": "2H", "quadrupole_coupling_size_MHz": 0.194, "highest_NQR_line_MHz": 0.149}, "H15": {"Vzz_1e21_V_per_m2": 2.74, "asymmetry": 0.03, "isotope": "2H", "quadrupole_coupling_size_MHz": 0.19, "highest_NQR_line_MHz": 0.144}, "O1": {"Vzz_1e21_V_per_m2": 26.4, "asymmetry": 0.73, "isotope": "17O", "quadrupole_coupling_size_MHz": 16.3, "highest_NQR_line_MHz": 4.52}, "O2": {"Vzz_1e21_V_per_m2": -13.0, "asymmetry": 0.4, "isotope": "17O", "quadrupole_coupling_size_MHz": 8.03, "highest_NQR_line_MHz": 2.34}, "O3": {"Vzz_1e21_V_per_m2": -13.6, "asymmetry": 0.3, "isotope": "17O", "quadrupole_coupling_size_MHz": 8.41, "highest_NQR_line_MHz": 2.48}, "O4": {"Vzz_1e21_V_per_m2": -11.3, "asymmetry": 0.71, "isotope": "17O", "quadrupole_coupling_size_MHz": 6.97, "highest_NQR_line_MHz": 1.93}, "O5": {"Vzz_1e21_V_per_m2": 11.2, "asymmetry": 0.3, "isotope": "17O", "quadrupole_coupling_size_MHz": 6.95, "highest_NQR_line_MHz": 2.05}, "O6": {"Vzz_1e21_V_per_m2": 11.7, "asymmetry": 0.15, "isotope": "17O", "quadrupole_coupling_size_MHz": 7.25, "highest_NQR_line_MHz": 2.16}, "O7": {"Vzz_1e21_V_per_m2": -11.2, "asymmetry": 0.79, "isotope": "17O", "quadrupole_coupling_size_MHz": 6.91, "highest_NQR_line_MHz": 1.89}, "N": {"Vzz_1e21_V_per_m2": 8.71, "asymmetry": 0.19, "Vzz_axis": "towards a neighbouring O", "isotope": "14N", "quadrupole_coupling_size_MHz": 4.3, "highest_NQR_line_MHz": 3.43}}}, "structure": {"cell": {"a": 4.939, "b": 18.058, "c": 11.723, "beta": 93.11}, "sites": [["C", "4a", 0, 0.0685, 0], ["C", "4a", 0.0083, 0.1987, 0.6079], ["C", "4a", 0.0767, 0.1236, 0.0924], ["C", "4a", 0.2289, 0.0835, 0.1918], ["C", "4a", 0.2505, 0.1861, 0.0505], ["C", "4a", 0.2977, 0.1363, 0.2906], ["C", "4a", 0.3131, 0.2426, 0.1449], ["C", "4a", 0.4469, 0.2064, 0.2528], ["C", "4a", 0.4818, 0.0996, 0.3822], ["H", "4a", 0.0761, 0.4707, 0.2646], ["H", "4a", 0.1089, 0.0374, 0.2222], ["H", "4a", 0.1105, 0.1532, 0.3296], ["H", "4a", 0.1557, 0.3087, 0.7358], ["H", "4a", 0.1267, 0.27, 0.1688], ["H", "4a", 0.1512, 0.2135, 0.9765], ["H", "4a", 0.2343, 0.4, 0.1966], ["H", "4a", 0.2528, 0.4898, 0.9594], ["H", "4a", 0.3061, 0.1774, 0.5087], ["H", "4a", 0.3576, 0.1122, 0.8611], ["H", "4a", 0.4169, 0.0616, 0.1596], ["H", "4a", 0.3856, 0.3546, 0.6218], ["H", "4a", 0.4412, 0.1632, 0.0232], ["H", "4a", 0.3919, 0.088, 0.6745], ["H", "4a", 0.4569, 0.2469, 0.322], ["O", "4a", 0.0194, 0.3675, 0.3238], ["O", "4a", 0.0244, 0.1366, 0.6524], ["O", "4a", 0.1069, 0.0646, 0.9078], ["O", "4a", 0.1342, 0.4525, 0.8532], ["O", "4a", 0.1691, 0.2208, 0.5308], ["O", "4a", 0.3076, 0.4768, 0.5283], ["O", "4a", 0.4896, 0.1241, 0.4833], ["N", "4a", 0.0549, 0.417, 0.2328]], "relaxed_in": "r²SCAN+rVV10", "starting_structure": "a measured one from the Crystallography Open Database"}, "ground_state": {"method": "r²SCAN+rVV10", "program": "dft", "energy_above_hull_meV_per_atom": 170, "magnetic_order": "none"}, "notes_on_the_results": {"notes": ["By Löwdin's projections, N's p orbital along the axis of Vzz holds 1.01 electrons, and the two across it 1.43 each on average. These counts move charge from anions to cations, so they compare only between sites with like neighbours, and to about 0.03 electron. In our tests such counts followed large changes of a gradient, but not always those of about 10%.", "Where the asymmetry is near 1, Vzz's sign and axis say little."]}, "run_times": {"this_property": ["r²SCAN+rVV10 single point with electric field gradients (64 atoms, 80 k-points): 47 s on 16 vCPUs (Intel Xeon).", "r²SCAN+rVV10 single point (64 atoms, 80 k-points): 50 s on 16 vCPUs (Intel Xeon).", "Together these used 26 vCPU-minutes."]}}